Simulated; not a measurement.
{"formula": "TiN", "space_group": "Fm-3m", "property": "dilute substitutional solute", "of": {"solute": "Ta", "on_the_site_of": "Ti"}, "method": {"name": "r²SCAN supercell, relaxed in a fixed cell and corrected for its strain", "program": "dft", "known_error": "In pure non-magnetic metals, plain r²SCAN missed 22 measured heats of solution by 0.13 eV on average and up to 0.5, 32 changes of volume by 0.6 Å³ and up to 3.8, with transition metals' the worst, and 18 bindings with a vacancy by 0.07 eV and up to 0.2, and all three heats at saturation were 0.3 to 0.7 eV too high; no compound was checked."}, "notes": ["One atom of Ta took the place of one of Ti in a supercell of 72 atoms that repeats every 9.5 Å, and the atoms were relaxed in the fixed cell.", "No site between the atoms was calculated. Each relaxation kept its starting symmetry, so a lower form with less would have been missed. Zero-point motion and the entropy of vibrations are left out."], "values": {"replaces": "Ti", "heat_of_solution_from_its_element_eV": -1.21, "chemical_potential_of_the_replaced_atom_for_that_heat_from_its_element_eV": -2.86, "heat_of_solution_at_saturation_eV": 0.48, "change_of_volume_Å3_per_solute_atom": 2.7, "strongest_binding_with_a_neighbouring_vacancy_that_is_not_rare_at_that_chemical_potential_eV": 0.22, "that_vacancy_is_of": "Ti"}, "structure": {"cell": {"a": 4.232}, "sites": [["Ti", "4a", 0, 0, 0], ["N", "4b", 0.5, 0.5, 0.5]], "relaxed_in": "r²SCAN", "starting_structure": "a measured one from the Crystallography Open Database"}, "ground_state": {"method": "r²SCAN", "program": "dft", "energy_above_hull_meV_per_atom": 0, "magnetic_order": "none"}, "notes_on_the_results": {"notes": ["Its heat of solution on Ti is −1.21 eV, counted from bcc Ta (space group Im-3m), so dissolving it gives off heat. That is for the growth of the host that favours the solute most, with a chemical potential, counted from the element at 0 K, of −2.86 eV for Ti, in equilibrium with N₂ gas at 1000 K and 1 bar. At saturation the heat on Ti is 0.48 eV, with chemical potentials, counted from the elements at 0 K, of −0.39 eV for Ta and −1.56 eV for Ti, in equilibrium with solid TaN from the Materials Project. The higher that is, the less dissolves there. The other elements' sites weren't calculated, and may be cheaper.", "Relaxing moves the nearest atoms: 6 N by 0.02 Å outwards on average. By the cell's stress and the host's bulk modulus, each atom of Ta would swell the crystal by 2.7 Å³, or 29% of a mean atom's volume. The Ta has next to no moment.", "Its binding energy with a vacancy of Ti at 2.99 Å is 0.22 eV, so they attract. There the Ta, which is on Ti, moves 0.09 Å towards the empty site. With other neighbours it is 0.18 eV for N at 2.12 Å. Each is counted from the solute and the vacancy in cells of their own, with every cell corrected for its strain. A lone vacancy takes 0.17 eV on Ti and 2.02 eV on N, in the growth for which the heat of solution is given. A kind that takes over 0.3 eV more than the cheapest is rare, and its binding doesn't count."]}, "run_times": {"this_property": ["Choice of a supercell: 6 s on 16 vCPUs (Intel Xeon).", "r²SCAN single point, 3 runs (2 atoms, 7,776 k-points): 40 to 46 s each on 4 vCPUs (Intel Xeon), summing to 2.1 min.", "r²SCAN single point, 12 runs: from 24 s (71 atoms, 3×3×3 k-mesh, spin-polarised) to 6.4 min (71 atoms, 6×6×6 k-mesh) on 16 vCPUs (AMD EPYC), summing to 22 min.", "r²SCAN relaxation in a fixed cell, 10 runs (3×3×3 k-mesh): from 18 s (72 atoms, 4 steps) to 1.8 min (71 atoms, 6 steps) on 16 vCPUs (AMD EPYC), summing to 7.5 min.", "Together these used 8.1 vCPU-hours.", "Its runs, timed or not, include those on the perfect crystal, but not any shared ones behind its elements' energies and its competing phases."]}}